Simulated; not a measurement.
{"series": "Capture at the levels of F_C–F_i in 4H-SiC", "what_changes": "the charge", "about": "These values are gathered from the members' own records, and the series may have further members that aren't given here. A pair of members is compared in the methods that have both. The methods disagree on it if two put it in opposite orders, each by more than any stated margin, and it's otherwise too close to tell if one is within that margin. Signs are counted likewise. A percentage is null where the mean size is within the margin. Agreement between methods doesn't show that they're right.", "quantities": [{"quantity": "the level above the valence band, in eV", "methods_and_checks": ["DFT, in supercells of 120 to 224 sites, with the screened hybrid HSE06, r²SCAN with 1/ε∞ of exact exchange (DD-r²SCAN), the middle-range hybrid HISS and plain r²SCAN. Each has its own band edges and its own curves, along the line between the two charges' minima. A small v is a vacancy. HSE06's levels passed their lab check, missing 55 measured ones, mostly in Si, Ge and GaN, by 0.13 eV on average (10% of the gap), while HISS's and r²SCAN's failed it. HSE06's differences within a host missed by 0.14 eV, nearly their own mean size, its only three in oxides were about 0.4 eV too shallow, and no gate oxide or silicon nitride was checked."], "members": [{"member": "(+2/+1)", "note": "It lies on the quasi-cubic site of C.", "HSE06": 2.29, "DD-r²SCAN": 2.51, "HISS": 2.8, "r²SCAN": 1.84}, {"member": "(+1/0)", "note": "It lies on the quasi-cubic site of C.", "HSE06": 2.72, "DD-r²SCAN": 2.95, "HISS": 3.25, "r²SCAN": 2.26}], "agreement": {"margin": 0.03, "all methods": {"on_each_member's_sign": {"disagree": 0}, "on_each_pair's_order": {"disagree": 0}}, "DD-r²SCAN against HSE06": {"on_each_member's_sign": {"disagree": 0}, "on_each_pair's_order": {"disagree": 0}, "mean_difference": 0.225, "mean_absolute_difference_as_percent_of_the_mean_size": 9.0, "mean_absolute_difference_in_changes_between_members_as_percent_of_their_mean_size": 2.3}, "HISS against HSE06": {"on_each_member's_sign": {"disagree": 0}, "on_each_pair's_order": {"disagree": 0}, "mean_difference": 0.52, "mean_absolute_difference_as_percent_of_the_mean_size": 20.8, "mean_absolute_difference_in_changes_between_members_as_percent_of_their_mean_size": 4.7}, "r²SCAN against HSE06": {"on_each_member's_sign": {"disagree": 0}, "on_each_pair's_order": {"disagree": 0}, "mean_difference": -0.455, "mean_absolute_difference_as_percent_of_the_mean_size": 18.2, "mean_absolute_difference_in_changes_between_members_as_percent_of_their_mean_size": 2.3}}}, {"quantity": "the mean of the two charges' relaxation energies, in eV", "methods_and_checks": ["DFT, in supercells of 120 to 224 sites, with the screened hybrid HSE06, r²SCAN with 1/ε∞ of exact exchange (DD-r²SCAN), the middle-range hybrid HISS and plain r²SCAN. Each has its own band edges and its own curves, along the line between the two charges' minima. A small v is a vacancy. These missed their lab check: 20 in HSE06, mostly in GaN, were too large by 0.17 eV on average (53% of their mean), as an offset and not a factor, though changes within a host were good to 28%."], "members": [{"member": "(+2/+1)", "note": "It lies on the quasi-cubic site of C.", "HSE06": 0.17, "DD-r²SCAN": 0.17, "HISS": 0.17, "r²SCAN": 0.16}, {"member": "(+1/0)", "note": "It lies on the quasi-cubic site of C."}]}, {"quantity": "the classical barrier to capturing an electron, in eV, where the level is in the gap and the curves give one under 2.5", "methods_and_checks": ["DFT, in supercells of 120 to 224 sites, with the screened hybrid HSE06, r²SCAN with 1/ε∞ of exact exchange (DD-r²SCAN), the middle-range hybrid HISS and plain r²SCAN. Each has its own band edges and its own curves, along the line between the two charges' minima. A small v is a vacancy. These missed their lab check: half of 16 in HSE06 were 0.12 to 2.3 eV where the measured activation energy is under 0.09, so a high one doesn't show that the real capture is slow."], "members": [{"member": "(+2/+1)", "note": "It lies on the quasi-cubic site of C. HSE06's, DD-r²SCAN's, HISS's and r²SCAN's rest on an extended curve."}, {"member": "(+1/0)", "note": "It lies on the quasi-cubic site of C.", "r²SCAN": 0.09}]}]}